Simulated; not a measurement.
{"formula": "Al2Ti5N3", "space_group": "R-3m", "property": "Bader charges", "method": {"name": "r²SCAN, with Bader's analysis of the density", "program": "our DFT code", "known_error": "In our tests on over 100 crystals, our DFT code's and VASP's mean charges of an element differed by 0.01 e in the median, and by about 0.3 e at most, in perchlorates, where our DFT code's match a calculation with all the electrons."}, "notes": ["Sites are numbered by element in the order of the structure's list, and are given only where an element's atoms differ by 0.05 e or more.", "A Bader charge is not an oxidation state: in a salt it's usually smaller, and in an alloy it also counts how the atoms share the space.", "Our own script averages the atoms' charges, and gives any maximum of the density on a bond between two like atoms of a non-metal or metalloid to those atoms.", "Electrons between the atoms, as in an electride, count as an atom's unless the density has a maximum there."], "structure": {"cell": {"a": 2.98, "c": 48.135}, "sites": [["Al", "6c", 0, 0, 0.0959], ["Ti", "3a", 0, 0, 0], ["Ti", "6c", 0, 0, 0.1909], ["Ti", "6c", 0, 0, 0.2837], ["N", "3b", 0, 0, 0.5], ["N", "6c", 0, 0, 0.3592]], "relaxed_in": "r²SCAN", "starting_structure": "a calculated one, made by putting other elements into a structure from the Materials Project or the Crystallography Open Database and relaxing it with the learned potential PET-OMat"}, "values": {"mean_charges_e": {"Al": -0.84, "Ti": 1.45, "N": -1.86}, "charges_of_unlike_sites_e": {"Ti1": 1.78, "Ti2": 1.37, "Ti3": 1.37}, "mean_basin_volumes_Å3": {"Al": 20.7, "Ti": 9.7, "N": 11.2}}, "ground_state": {"method": "r²SCAN", "program": "our DFT code", "energy_above_hull_meV_per_atom": 9, "magnetic_order": "none"}, "run_times": {"this_property": ["Our DFT code, r²SCAN single point with Bader charges (10 atoms, 784 k-points): 16 s on 4 vCPUs (AMD EPYC)."]}}